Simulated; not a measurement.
{"formula": "Rb3Na2IrO6", "space_group": "C2/m", "property": "electric field gradients and quadrupole couplings", "method": {"name": "r²SCAN", "program": "dft", "known_error": "These runs use the DFT code's usual PAW data, as the ground state did."}, "notes": ["The gradients are for atoms at rest. Vzz is the tensor's principal value of largest size. A coupling is the size of eQVzz/h, for the isotope's tabulated quadrupole moment Q (Stone, IAEA, INDC(NDS)-0833, 2021). A site's number counts its element's sites in the structure's order.", "Spin–orbit coupling is left out, which can move the gradients at and beside Ir. In our tests it moved some heavy elements' by next to nothing, and Bi's in Bi₂Se₃ by over half.", "The gradients are those of the magnetic state, whose order, uneven filling of the orbitals or slight distortion can give a site a gradient or an asymmetry that the structure's symmetry forbids. Where it makes a site's atoms differ, the largest is given. An NQR line leaves out the hyperfine field of that order, which would split it.", "The gradient at Ir depends on how its open d shell is filled, which spin–orbit coupling, left out here, can change. In our tests on four salts of Fe with nearly degenerate d orbitals, the splittings were mostly 1.6 to 3 times too large.", "The remaining notes are on the crystal's structure and ground state.", "Without a U, r²SCAN can turn an insulating oxide or halide with moments into a metal.", "The magnetic orders were compared without spin–orbit coupling, which is strong on Ir, and can change which is lowest.", "r²SCAN can give a metal moments that are too large, or that the real one lacks, and can choose the wrong order."], "structure": {"cell": {"a": 5.943, "b": 10.286, "c": 6.422, "beta": 107.55}, "sites": [["Rb", "2a", 0, 0, 0], ["Rb", "4g", 0, 0.3234, 0], ["Na", "4h", 0, 0.1649, 0.5], ["Ir", "2d", 0, 0.5, 0.5], ["O", "4i", 0.2959, 0, 0.6847], ["O", "8j", 0.1941, 0.3671, 0.6744]], "relaxed_in": "r²SCAN", "starting_structure": "a calculated one from the Alexandria database"}, "values": {"sites": {"Rb1": {"Vzz_1e21_V_per_m2": -14.2, "asymmetry": 0.08, "isotope": "87Rb", "quadrupole_coupling_size_MHz": 45.8, "highest_NQR_line_MHz": 22.9}, "Rb2": {"Vzz_1e21_V_per_m2": -11.9, "asymmetry": 0.23, "isotope": "87Rb", "quadrupole_coupling_size_MHz": 38.4, "highest_NQR_line_MHz": 19.4}, "Na": {"Vzz_1e21_V_per_m2": 1.25, "asymmetry": 0.39, "isotope": "23Na", "quadrupole_coupling_size_MHz": 3.13, "highest_NQR_line_MHz": 1.61}, "Ir": {"Vzz_1e21_V_per_m2": -6.38, "asymmetry": 0.61, "Vzz_axis": "towards a neighbouring O", "isotope": "191Ir", "quadrupole_coupling_size_MHz": 126, "highest_NQR_line_MHz": 66.8}, "O1": {"Vzz_1e21_V_per_m2": 7.62, "asymmetry": 0.06, "isotope": "17O", "quadrupole_coupling_size_MHz": 4.72, "highest_NQR_line_MHz": 1.41}, "O2": {"Vzz_1e21_V_per_m2": 6.79, "asymmetry": 0.35, "isotope": "17O", "quadrupole_coupling_size_MHz": 4.2, "highest_NQR_line_MHz": 1.23}}}, "ground_state": {"method": "r²SCAN", "program": "dft", "energy_above_hull_meV_per_atom": 38, "magnetic_order": "ferromagnetic"}, "notes_on_the_results": {"notes": ["By Löwdin's projections in the DFT code, Ir's d orbitals hold 6.46 electrons, and dxy + dx²−y² − (dxz + dyz)/2 − dz² is −0.08, with z along the axis of Vzz. These counts move charge from anions to cations, so they compare only between sites with like neighbours, and to about 0.03 electron. A positive imbalance makes Vzz more positive, but uneven p orbitals, which aren't counted, often outweigh it.", "The gradient at Ir is less sure than the known error says.", "At Rb1, Rb2, Na, O1 and O2, a coarser mesh of k-points may change the gradient by up to a quarter, or by 0.04 × 10²¹ V/m² where it is small."]}, "run_times": {"this_property": ["r²SCAN single point with electric field gradients (12 atoms, 1,089 k-points, spin-polarised): 35 s on 16 vCPUs (Intel Xeon).", "r²SCAN single point with electric field gradients on a coarser k-mesh as a check (12 atoms, 480 k-points, spin-polarised): 73 s on 4 vCPUs (Intel Xeon).", "r²SCAN single point (12 atoms, 576 k-points, spin-polarised): 66 s on 16 vCPUs (Intel Xeon).", "Together these used 32 vCPU-minutes."]}}